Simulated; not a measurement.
{"formula": "KAgNpTe3", "space_group": "Cmcm", "property": "relaxed structure and formation energy", "method": {"name": "r²SCAN+rVV10", "program": "dft", "known_error": "On compounds of Pa to Cm in our tests, with or without rVV10, it missed over 50 measured formation enthalpies by 0.07 to 0.08 eV per atom and 147 volumes by 2.2% on average."}, "notes": ["A learned potential took the relaxation's first steps, and DFT finished it. No distortion of lower symmetry was looked for, except any that an order of spins or orbitals brings, so the crystal may be unstable against one.", "The values with spin–orbit coupling rest on a further run, with no atom moved and the spins started along c. All the others leave it out. With Pa to Cm we haven't tested the coupling's effect on the formation energy against measurement, and it can differ much between functionals and between programs.", "The hull is built from a list of measured and predicted phases of these elements, in the same method. Most of those were relaxed by a learned potential and then loosely by DFT, which in a few left the potential's cell as it was.", "In our tests the cohesive energies of 22 transition metals missed by 0.4 eV per atom on average, and a compound carries its elements' errors in proportion.", "In our tests the cohesive energies of Th to Cm missed by up to 1 eV per atom.", "A label such as Te1 counts that element's sites, in the structure's order.", "The formation energy is relative to bcc K, fcc Ag, α-Np and trigonal Te.", "Our list of phases has no other structure of this formula, so none was compared.", "A partly filled 5f shell has several states in r²SCAN, and a calculation can end in one that is up to 0.1 eV per atom above the lowest, with another gap and another ranking of the magnetic orders.", "The moments on neptunium are the spins alone, without the orbital moment, which opposes the spin and is usually as large or larger. The real moments on neptunium, and their order, may be quite different, or they may vanish.", "Neptunium has no stable isotope, so this crystal is radioactive.", "Its gap is called direct or indirect in the zone of the magnetic cell, which is twice as large as the crystal's primitive cell and folds its bands.", "With moments on an open 5f shell, the gap in r²SCAN+rVV10 was typically one to two thirds of HSE06's in our tests, both without spin–orbit coupling, which may narrow them.", "r²SCAN+rVV10 can choose the wrong magnetic order, or give one to a crystal that really has none."], "caution": "Some of these results are doubtful; see the notes after them.", "values": {"formation_energy_eV_per_atom": -0.99, "energy_above_hull_meV_per_atom": 9, "cohesive_energy_eV_per_atom": 3.74, "band_gap_eV": 0.74, "gap_is_direct": false, "least_direct_gap_eV": 0.76, "density_g_per_cm3": 6.55, "volume_Å3_per_atom": 32.38, "magnetic_order": "antiferromagnetic", "kind_of_order_is_decided_in_this_method": true, "net_moment_μB_per_formula_unit": 0.0, "formation_energy_with_spin_orbit_eV_per_atom": -0.978, "band_gap_with_spin_orbit_eV": 0.66, "dimensions_of_bonding": 3, "is_polar": false, "nearest_neighbours_Å": {"Ag–Te": 2.76, "Np–Te": 3.08, "K–Te": 3.53}, "neighbours": {"K": "8 Te (2 at 3.53, 4 at 3.63 and 2 at 3.87 Å) and 2 Ag at 3.88 Å", "Ag": "4 Te (2 at 2.76 and 2 at 2.79 Å) [AgTe₄ tetrahedron, angles 105 to 114°]", "Np": "6 Te at 3.08 Å [NpTe₆ octahedron, angles 85 to 95°]", "Te1": "2 Ag at 2.79 Å (105° apart), 2 Np at 3.08 Å and 2 K at 3.53 Å", "Te2": "1 Ag at 2.76 Å, 2 Np at 3.08 Å and 3 K (2 at 3.63 and 1 at 3.87 Å)"}, "shortest_distances_of_other_pairs_Å": {"Ag–Np": 3.67}, "lowest_mixture_of_other_formulas": [{"formula": "K2Ag2NpTe4", "space_group": "C2/m", "share_of_atoms": 0.75, "formation_energy_eV_per_atom": -0.93, "structure_is_from": "Alexandria"}, {"formula": "NpTe2", "space_group": "Immm", "share_of_atoms": 0.25, "formation_energy_eV_per_atom": -1.203, "structure_is_by_analogy": true}], "energy_above_that_mixture_meV_per_atom": 9}, "structure": {"cell": {"a": 4.441, "b": 15.254, "c": 11.47}, "sites": [["K", "4c", 0, 0.2459, 0.25], ["Ag", "4c", 0, 0.537, 0.25], ["Np", "4a", 0, 0, 0], ["Te", "4c", 0, 0.9257, 0.25], ["Te", "8f", 0, 0.3647, 0.5479]], "relaxed_in": "r²SCAN+rVV10", "before_relaxation": {"source": "a calculated one, made by putting other elements into a structure from the Materials Project or the Crystallography Open Database and relaxing it with the learned potential PET-OMat", "space_group": "Cmcm", "cell": {"a": 4.483, "b": 15.926, "c": 11.496}, "sites": [["K", "4c", 0, 0.2453, 0.25], ["Ag", "4c", 0, 0.5359, 0.25], ["Np", "4a", 0, 0, 0], ["Te", "4c", 0, 0.9277, 0.25], ["Te", "8f", 0, 0.3709, 0.5454]]}}, "notes_on_the_results": {"notes": ["Through its 4 Te, Ag shares edges with 4 Np, and corners with 2 Ag (Ag–Te–Ag 105°). Through its 6 Te, Np shares edges with 4 Ag and 2 Np, and corners with 2 Np (Np–Te–Np 137°). That count leaves out K.", "The relaxed crystal is itself among the listed phases, one from OQMD.", "Spin–orbit coupling changes the gap by at most a third, and on average narrows the direct gaps by under a third of the least one, so the bands are taken not to be inverted by it. Its band edges weren't searched for again with spin–orbit coupling, so its gap with that may be too wide."]}, "run_times": {"relaxation_and_ground_state": ["The learned potential PET-OMat, first guess at the structure, which DFT may not use (12 atoms): 10 s on 4 vCPUs (AMD EPYC).", "r²SCAN+rVV10 single point (12 atoms, 24 k-points, spin-polarised): 3.5 min on 4 vCPUs (Intel Xeon).", "r²SCAN+rVV10 single point, 14 runs (spin-polarised): from 19 s (12 atoms, 108 k-points, light settings) to 15 min (24 atoms, 90 k-points, light settings) on 16 vCPUs, summing to 41 min.", "r²SCAN+rVV10 relaxation, 2 runs (spin-polarised): 7.7 min (24 atoms, 24 k-points, 6 steps) and 8.4 min (12 atoms, 120 k-points, 8 steps) on 16 vCPUs (Intel Xeon).", "r²SCAN+rVV10 single point with band energies, 4 runs (24 atoms, spin-polarised): from 2.7 min (20 k-points, bands at 15 k-points) to 9.0 min (60 k-points, bands at 61 k-points) on 16 vCPUs, summing to 21 min.", "r²SCAN+rVV10+SOC single point with band energies (24 atoms, 20 k-points, bands at 15 k-points): 25 min on 16 vCPUs (Intel Xeon).", "Together these used 28 vCPU-hours."]}}